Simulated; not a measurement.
{"formula": "Rb2VF4", "space_group": "I4/mmm", "property": "effective masses", "method": {"name": "r²SCAN+U without spin–orbit coupling or phonons, as the bare bands' conductivity masses, averaged over each edge's carriers at 300 K", "program": "The DFT code and BoltzTraP2 26.3.1"}, "notes": ["A carrier's mass is the harmonic mean over directions.", "The distance to the next band is the least at one k-point, among the states within 0.1 eV of the edge.", "The masses are averaged over magnetic domains.", "The moments are held in their order, which a real crystal may have lost at 300 K. Another order, even of nearly the same energy, can halve or double a heavy mass.", "Values are capped at 50 mₑ. A heavier mass is only rough, and the interpolation's noise can make it far too light.", "These masses can depend strongly on the U, and with the same U two codes differed by a quarter in one of our tests. Real carriers in such a crystal may hop as small polarons, which are left out.", "The remaining notes are on the crystal's structure and ground state.", "In our tests on five chlorides and bromides, the gap in r²SCAN with a U was up to 1.5 eV too narrow. We have tested no fluoride, whose gap may be several eV too narrow.", "r²SCAN+U can choose the wrong magnetic order, or give one to a crystal that really has none."], "caution": "Some of these results are doubtful; see the notes after them.", "structure": {"cell": {"a": 4.176, "c": 13.836}, "sites": [["Rb", "4e", 0, 0, 0.3533], ["V", "2a", 0, 0, 0], ["F", "4c", 0, 0.5, 0], ["F", "4e", 0, 0, 0.1509]], "relaxed_in": "r²SCAN+U (U = 1 eV on V)", "starting_structure": "a calculated one from the Alexandria database"}, "values": {"electron_mass_mₑ": 0.53, "electron_masses_by_direction_mₑ": {"in the ab plane": 0.52, "along c": 0.55}, "electron_density_of_states_mass_mₑ": 0.52, "effective_density_of_conduction_states_at_300_K_per_cm3": 9.4e+18, "distance_to_the_next_conduction_band_of_its_spin_eV": 1.22, "hole_mass_mₑ": "over 50", "hole_masses_by_direction_mₑ": {"in the ab plane": "over 50", "along c": "over 50"}, "hole_density_of_states_mass_mₑ": 47, "effective_density_of_valence_states_at_300_K_per_cm3": 8.1e+21, "distance_to_the_next_valence_band_of_its_spin_eV": 0.0}, "ground_state": {"method": "r²SCAN+U", "program": "dft", "energy_above_hull_meV_per_atom": 0, "magnetic_order": "antiferromagnetic"}, "notes_on_the_results": {"notes": ["Holes: 210 mₑ in the ab plane and 140 along c, with a harmonic mean of 180. Their density-of-states mass, with all bands and valleys, is 47.2 mₑ. At the edge's own wavevector, the next band of its spin lies 0.02 eV lower. Among the states within 0.1 eV of the edge, that vertical distance falls to zero.", "The magnetic cell is twice as large as the crystal's primitive cell. That folds the bands, so the next band can be the same one, brought from another wavevector.", "A check of the slopes at some points suggests that the interpolation makes the holes about 7% too light."], "on_the_method": {"known_error": "We have no test on magnets or on bands as narrow as its holes', whose masses depend strongly on the functional and the U, and whose real carriers often hop as small polarons."}}, "run_times": {"this_property": ["r²SCAN+U single point with band energies, 5 runs (14 atoms, 200 k-points, spin-polarised): from 9 s (bands at 69 k-points) to 36 s (bands at 320 k-points) on 16 vCPUs, summing to 90 s.", "BoltzTraP2, band interpolation and Boltzmann transport (14 atoms, 8 bands, 155 irreducible k-points): 4 s on 4 vCPUs (AMD EPYC).", "Together these used 24 vCPU-minutes."]}}